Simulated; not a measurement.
{"formula": "LiCa3FeO6", "space_group": "R-3c", "property": "band gap", "method": {"name": "HSE06, without phonons or spin–orbit coupling", "program": "dft", "known_error": "In our tests on 44 magnetic insulators of 3d metals, HSE06 missed the measured gap, mostly an edge of absorption, by 0.7 eV on average, and was usually too wide."}, "notes": ["Excitations within a partly filled d shell can absorb light far below this gap.", "Coordinates of k are in the reciprocal axes of the conventional cell.", "The remaining notes are on the crystal's structure and ground state.", "r²SCAN+U can choose the wrong magnetic order, or give one to a crystal that really has none."], "values": {"band_gap_eV": 2.78, "gap_type": "indirect", "valence_top_at": "zone-boundary point k = (0.5, 0.5, 0)", "conduction_bottom_at": "Γ", "least_direct_gap_eV": 2.88, "least_direct_gap_at": "zone-boundary point k = (0.5, 0.5, 0)", "sizes_of_the_largest_moments_within_atomic_spheres_μB": {"Fe": 2.7}}, "structure": {"cell": {"a": 9.033, "c": 10.538}, "sites": [["Li", "6a", 0, 0, 0.25], ["Ca", "18e", 0.3611, 0, 0.25], ["Fe", "6b", 0, 0, 0], ["O", "36f", 0.0256, 0.1785, 0.3964]], "relaxed_in": "r²SCAN+U (U = 2.5 eV on Fe)", "starting_structure": "a guess, made by putting other elements into another crystal's structure, and relaxing or resizing it with learned potentials"}, "ground_state": {"method": "r²SCAN+U", "program": "dft", "energy_above_hull_meV_per_atom": 0, "band_gap_eV": 1.67, "magnetic_order": "antiferromagnetic"}, "run_times": {"this_property": ["HSE06 single point (22 atoms, 32 k-points, spin-polarised): 24 s on 16 vCPUs (AMD EPYC)."]}}